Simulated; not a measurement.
{"material": "CrB₂ on ZnTe(001)", "family": "semiconductors under one contact", "design": {"semiconductor": "ZnTe", "face": "(001)", "contact": "CrB2"}, "name": "CrB₂ on ZnTe(001)", "semiconductor": "ZnTe", "semiconductor_face": "(001)", "contact": "CrB2", "contact_structure": "AlB₂ type", "contact_space_group": "P6/mmm", "spin": "collinear, started from parallel moments", "terminating_element": null, "segregated_element": null, "method": "Periodic cells of alternating semiconductor and contact, each with two interfaces and its own orientation of the contact, which takes the strain. The learned potential PET-MAD chose each cell's endings and arrangement. Our DFT code then relaxed all but the semiconductor's middle in r²SCAN (PAW, 480 eV). A barrier joins r²SCAN's Fermi level to the bulk's HSE06 band edges through the electrostatic potential in that middle, with spin–orbit coupling in the valence edge. It and the interface energy are means of the cell's two interfaces. The interface energy is against the bulk semiconductor and the strained contact, whose strain energy is r²SCAN's, at the chemical potentials given, which are in the middle of any range that is left free, and against the pure element for any added atoms. What any stress in that crystal adds to their difference is taken out. The comparison with measurements doesn't test that strain energy. The interface energy with no reservoir has each cell at the potentials that favour it least, of those that the two crystals allow. A relaxation has settled once its forces are under 0.12 eV/Å and the next step promises under 0.03 eV, or once they are under 0.35 eV/Å and two steps have gained under 0.03 eV.", "check_against_measurements": {"summary": "The calculated electron barriers were compared with 84 published values, for cleanly laid metals and a few silicides on 16 semiconductors, and their difference between two semiconductors under one contact was 0.42 eV off (root mean square), or 0.38 eV without two partly finished cases. Diamond, SiC, GaN and ZnO were then set aside, as their barriers had been 0.6 to 1.2 eV off in separate checks of changing the contact, and on the other eleven it was 0.30 eV off, against 0.58 eV for predicting none, with barriers that were 0.16 eV too low on average, and nearly 0.4 eV on ZnS, ZnTe and CdTe. The difference between two contacts on one III–V crystal was worse than predicting none, and so was that between two nitrides or other such compounds on Si or Ge. On Ge, counting a later comparison, six of the seven contacts that were calculated under 0.35 eV measure 0.49 to 0.60. The ordered alloys, InAs, GaSb, AlSb, AlP, BP, BAs, BeTe, CdSe, the polar faces of CdS, compound contacts on any of these but Si and Ge, hole barriers, interface energies and the effect of changing the face are unchecked.", "properties": {"electron barrier": {"bar": "missed, with an error in a change of 0.42 eV, against a bar of 0.40 and 1.50 for predicting no change, once two partly finished cases are counted", "least_change_taken_as_resolved": "0.45 eV"}}, "failed": {"a barrier's change between two contacts on one III–V crystal": "an error in a change of 0.22 eV, against a bar of 0.40 and 0.17 for predicting no change", "a barrier's change between two nitrides or other such compounds on Si or Ge": "an error in a change of 0.36 eV, against a bar of 0.40 and 0.26 for predicting no change"}}, "notes": ["with one cell, the barrier is that of the arrangement found, and another search could give a different one", "every interface is clean and at 0 K; the search lets the outer 3 to 4 Å of each crystal mix, which for a reactive metal can take up most or all of the contact, as that may be only 11 Å thick", "the search is short and can miss the lowest arrangement, and the barriers have no image lowering or band bending", "the k-mesh is shifted to leave out the zone's centre, so states at a band's very edge aren't sampled; a negative barrier means that the Fermi level lies in the band, and its size is rough", "VASP supplied the band edges' small steps from the k-mesh to the true extrema, and the spin–orbit shift"], "caution": "Some of these results are doubtful; see the notes after them.", "electron_barrier_eV": 1.1, "hole_barrier_eV": 0.86, "hse06_band_gap_eV": 1.96, "interface_energy_J_per_m2": 1.73, "interface_energy_with_no_reservoir_J_per_m2": 2.65, "values_are": "means over the cells", "cells_without_a_result": 1, "barrier_standard_error_eV": null, "barrier_standard_error_is": null, "chemical_potentials_against_the_elements_eV": {"Zn": -0.57, "Te": -0.57, "Cr": -0.64, "B": -0.32}, "cells": [{"contact_face": "(10-10)", "contact_strains_percent": [2.6, 0.1], "area_angstrom2": 37.4, "formula": "B40Cr24Te18Zn15", "electron_barrier_eV": 1.1, "hole_barrier_eV": 0.86, "interface_energy_J_per_m2": 1.73, "rough_electron_barriers_at_the_semiconductors_upper_and_lower_faces_from_the_field_in_its_middle_eV": null, "k_mesh": [4, 4, 1], "largest_force_eV_per_angstrom": 0.108, "relaxation_settled": true, "thickest_mixed_layer_angstrom": 0.0, "contact_atoms": 64, "contact_atoms_over_3.6_angstrom_from_the_semiconductors": 52, "structure_from_the_learned_potential": {"lattice_angstrom": [[4.324, 4.324, 0.0], [-4.324, 4.324, 0.0], [-1.043, -1.04, 40.157]], "species": ["Cr", "Cr", "Cr", "Cr", "B", "B", "B", "B", "B", "B", "B", "B", "Cr", "Cr", "Cr", "Cr", "Te", "Te", "Zn", "Te", "Te", "Zn", "Zn", "Te", "Te", "Zn", "Zn", "Te", "Te", "Zn", "Zn", "Te", "Te", "Zn", "Zn", "Te", "Te", "Zn", "Zn", "Te", "Te", "Zn", "Zn", "Te", "Te", "Zn", "Zn", "Te", "Te", "Cr", "Cr", "Cr", "Cr", "B", "B", "B", "B", "B", "B", "B", "B", "Cr", "Cr", "Cr", "Cr", "B", "B", "B", "B", "B", "B", "B", "B", "Cr", "Cr", "Cr", "Cr", "B", "B", "B", "B", "B", "B", "B", "B", "Cr", "Cr", "Cr", "Cr", "B", "B", "B", "B", "B", "B", "B", "B"], "cartesian_positions_angstrom": [[-1.165, 3.344, -16.964], [1.179, 5.322, -16.965], [-0.98, 7.475, -16.967], [0.988, 1.2, -16.966], [-1.103, 5.397, -16.077], [-3.233, 3.26, -16.074], [3.234, 5.389, -16.075], [1.094, 3.26, -16.073], [0.012, 6.472, -15.256], [-0.015, 2.183, -15.252], [2.173, 4.318, -15.13], [-2.175, 4.34, -15.13], [-2.162, 2.167, -14.65], [-0.001, 4.333, -14.645], [-2.16, 6.492, -14.639], [-0.001, 0.006, -14.638], [0.001, 2.17, -12.836], [-0.004, 6.482, -12.836], [-2.144, 6.493, -10.623], [-2.159, 4.09, -9.958], [2.163, 4.573, -9.959], [-4.323, 4.327, -8.417], [0.004, 4.326, -8.416], [0.01, 2.164, -6.866], [-0.01, 6.488, -6.867], [2.162, 6.486, -5.35], [2.162, 2.162, -5.35], [-2.162, 4.324, -3.822], [2.162, 4.324, -3.822], [4.324, 4.324, -2.293], [0.0, 4.324, -2.293], [0.0, 2.162, -0.764], [0.0, 6.486, -0.764], [2.162, 6.486, 0.764], [2.162, 2.162, 0.764], [-2.162, 4.324, 2.293], [2.162, 4.324, 2.293], [4.324, 4.324, 3.822], [0.0, 4.324, 3.822], [0.0, 2.162, 5.35], [0.0, 6.486, 5.35], [2.162, 6.486, 6.844], [2.162, 2.162, 6.844], [-2.157, 4.322, 8.405], [2.158, 4.324, 8.405], [0.001, 8.644, 9.867], [0.001, 4.32, 9.888], [0.001, 2.154, 11.466], [-0.009, 6.49, 11.466], [2.159, 6.485, 13.297], [2.16, 2.161, 13.298], [-0.007, 4.322, 13.346], [4.317, 4.323, 13.355], [2.141, 4.334, 13.806], [-2.155, 4.315, 13.807], [0.011, 2.139, 13.984], [-0.022, 6.507, 13.985], [1.091, 3.262, 14.763], [-1.105, 5.386, 14.762], [-3.217, 3.257, 14.765], [3.208, 5.386, 14.765], [3.12, 3.315, 15.655], [-3.148, 5.324, 15.656], [-0.997, 3.118, 15.665], [0.974, 5.516, 15.662], [1.062, 3.271, 16.485], [-1.107, 5.43, 16.48], [3.251, 5.379, 16.481], [1.116, 7.558, 16.486], [0.023, 2.148, 17.309], [-2.138, 4.313, 17.318], [2.139, 4.345, 17.321], [-0.013, 6.523, 17.307], [4.436, 4.244, 18.171], [2.299, 6.359, 18.179], [2.067, 2.268, 18.179], [-0.117, 4.471, 18.166], [-0.007, 2.207, 19.009], [-2.168, 4.364, 19.016], [2.197, 4.317, 19.019], [0.043, 6.488, 19.007], [3.282, 5.403, 19.844], [1.128, 7.572, 19.834], [1.081, 3.289, 19.836], [-1.086, 5.453, 19.841], [3.407, 3.148, 20.671], [1.206, 5.333, 20.67], [0.978, 1.246, 20.677], [-1.141, 3.378, 20.668], [3.249, 5.46, 21.542], [1.096, 7.625, 21.534], [1.134, 3.262, 21.536], [-1.032, 5.42, 21.541], [2.212, 4.34, 22.366], [0.059, 6.51, 22.37], [0.016, 2.229, 22.37], [-2.152, 4.381, 22.363]]}, "structure_relaxed_in_r2scan": {"lattice_angstrom": [[4.324, 4.324, 0.0], [-4.324, 4.324, 0.0], [-1.068, -1.073, 40.468]], "species": ["Cr", "Cr", "Cr", "Cr", "B", "B", "B", "B", "B", "B", "B", "B", "Cr", "Cr", "Cr", "Cr", "Te", "Te", "Zn", "Te", "Te", "Zn", "Zn", "Te", "Te", "Zn", "Zn", "Te", "Te", "Zn", "Zn", "Te", "Te", "Zn", "Zn", "Te", "Te", "Zn", "Zn", "Te", "Te", "Zn", "Zn", "Te", "Te", "Zn", "Zn", "Te", "Te", "Cr", "Cr", "Cr", "Cr", "B", "B", "B", "B", "B", "B", "B", "B", "Cr", "Cr", "Cr", "Cr", "B", "B", "B", "B", "B", "B", "B", "B", "Cr", "Cr", "Cr", "Cr", "B", "B", "B", "B", "B", "B", "B", "B", "Cr", "Cr", "Cr", "Cr", "B", "B", "B", "B", "B", "B", "B", "B"], "cartesian_positions_angstrom": [[-1.075, 3.239, -16.944], [1.071, 5.415, -16.946], [-1.083, 7.572, -16.944], [1.081, 1.085, -16.943], [-1.09, 5.399, -16.097], [-3.244, 3.251, -16.095], [3.232, 5.399, -16.093], [1.081, 3.248, -16.095], [-0.007, 6.487, -15.312], [-0.003, 2.161, -15.306], [2.156, 4.323, -15.204], [-2.166, 4.326, -15.205], [-2.168, 2.163, -14.532], [-0.005, 4.327, -14.525], [-2.164, 6.486, -14.534], [-0.006, -0.001, -14.526], [-0.006, 2.165, -12.816], [-0.005, 6.485, -12.809], [-2.149, 6.486, -10.621], [-2.161, 4.096, -9.941], [2.161, 4.553, -9.941], [-4.324, 4.325, -8.402], [0.0, 4.324, -8.401], [0.008, 2.162, -6.854], [-0.007, 6.486, -6.855], [2.162, 6.486, -5.35], [2.162, 2.162, -5.35], [-2.162, 4.324, -3.822], [2.162, 4.324, -3.822], [4.324, 4.324, -2.293], [0.0, 4.324, -2.293], [0.0, 2.162, -0.764], [0.0, 6.486, -0.764], [2.162, 6.486, 0.764], [2.162, 2.162, 0.764], [-2.162, 4.324, 2.293], [2.162, 4.324, 2.293], [4.324, 4.324, 3.822], [0.0, 4.324, 3.822], [0.0, 2.162, 5.35], [0.0, 6.486, 5.35], [2.162, 6.489, 6.84], [2.162, 2.166, 6.84], [-2.159, 4.328, 8.369], [2.165, 4.328, 8.369], [0.004, 8.655, 9.837], [0.003, 4.331, 9.837], [0.008, 2.17, 11.452], [0.007, 6.494, 11.454], [2.171, 6.495, 13.377], [2.168, 2.171, 13.375], [0.008, 4.334, 13.426], [4.332, 4.332, 13.424], [2.169, 4.332, 14.084], [-2.154, 4.334, 14.084], [0.006, 2.172, 14.216], [0.01, 6.496, 14.215], [1.102, 3.253, 14.985], [-1.085, 5.412, 14.984], [-3.221, 3.256, 14.985], [3.237, 5.411, 14.985], [3.245, 3.248, 15.841], [-3.237, 5.412, 15.842], [-1.085, 3.254, 15.844], [1.094, 5.405, 15.845], [1.095, 3.25, 16.713], [-1.074, 5.413, 16.711], [3.246, 5.413, 16.712], [1.09, 7.581, 16.712], [0.007, 2.17, 17.546], [-2.154, 4.335, 17.55], [2.171, 4.331, 17.551], [0.009, 6.495, 17.545], [4.329, 4.332, 18.406], [2.168, 6.499, 18.403], [2.173, 2.17, 18.406], [0.01, 4.328, 18.402], [0.007, 2.17, 19.262], [-2.153, 4.334, 19.264], [2.17, 4.332, 19.265], [0.009, 6.495, 19.262], [3.251, 5.413, 20.104], [1.09, 7.576, 20.103], [1.088, 3.251, 20.103], [-1.07, 5.414, 20.103], [3.247, 3.256, 20.969], [1.09, 5.417, 20.964], [1.095, 1.088, 20.966], [-1.071, 3.249, 20.965], [3.251, 5.412, 21.818], [1.091, 7.575, 21.818], [1.087, 3.252, 21.819], [-1.072, 5.414, 21.817], [2.166, 4.335, 22.652], [0.008, 6.496, 22.651], [0.008, 2.168, 22.652], [-2.151, 4.331, 22.65]]}}], "notes_on_the_results": {"why_null": "Values of barrier_standard_error_eV, barrier_standard_error_is and rough_electron_barriers_at_the_semiconductors_upper_and_lower_faces_from_the_field_in_its_middle_eV that aren't known to be sound are left out.", "notes": ["in cell 1 the two interfaces together are rich in the semiconductor's anions, as the search could choose among a face's endings and add atoms; a real contact with fewer to draw on could have another barrier", "the search could add or remove atoms at the chemical potentials given, as if from a reservoir, and the interface energy includes what that gained; had the two crystals been their only source, with pure elements left over, the same cells would give 2.65 J/m², or less if those elements reacted in turn", "the calculated gap is 0.2 to 0.4 eV narrower than the measured one", "the learned potential has no spin; in r²SCAN the moments were started parallel, and some may have turned over; no other start was tried, though another order may lie lower, and the real crystal may be antiferromagnetic or nonmagnetic"]}, "run_times": ["structure search with the learned potential PET-MAD, 3 runs (97 to 246 atoms): 581 to 1,695 s each on 16 vCPUs (AMD EPYC).", "r²SCAN relaxation in our DFT code, with no result: 8,034 s on 16 vCPUs (AMD EPYC).", "r²SCAN relaxation in our DFT code (97 atoms): 868 s on 16 vCPUs (AMD EPYC).", "r²SCAN single point in our DFT code (97 atoms): 199 s on 16 vCPUs (AMD EPYC).", "r²SCAN relaxation of the bulk contact, strained and unstrained, in our DFT code (3 atoms): 27 s on 4 vCPUs (AMD EPYC)."]}